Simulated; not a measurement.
{"formula": "Ba4YPu3O12", "space_group": "P-1", "property": "electric field gradients and quadrupole couplings", "method": {"name": "r²SCAN+U (U = 1 eV on Pu)", "program": "dft", "known_error": "In our tests on 74 crystals, none a known magnet or with a U, 83 quadrupole couplings lay typically 10% from the measured ones, but small ones can be far off, and in four salts with nearly degenerate d orbitals Fe's Mössbauer splittings were mostly 1.6 to 3 times too large."}, "notes": ["The gradients are for atoms at rest. Vzz is the tensor's principal value of largest size. A coupling is the size of eQVzz/h, for the isotope's tabulated quadrupole moment Q (Stone, IAEA, INDC(NDS)-0833, 2021). A site's number counts its element's sites in the structure's order.", "Spin–orbit coupling is left out, which can move the gradients at and beside Pu. In our tests it moved some heavy elements' by next to nothing, and Bi's in Bi₂Se₃ by over half.", "The gradients are those of the magnetic state, whose order, uneven filling of the orbitals or slight distortion can give a site a gradient or an asymmetry that the structure's symmetry forbids. Where it makes a site's atoms differ, the largest is given. An NQR line leaves out the hyperfine field of that order, which would split it.", "The remaining notes are on the crystal's structure and ground state.", "The crystal's structure is within 0.1 Å of space group C2/m.", "With spin–orbit coupling a gap in r²SCAN+U is usually too narrow, so it needn't be nearer the real one than the gap without.", "r²SCAN+U can choose the wrong magnetic order, or give one to a crystal that really has none.", "With a U, an order of the f orbitals can distort a crystal far more than it really does."], "caution": "Some of these results are doubtful; see the notes after them.", "structure": {"cell": {"a": 7.549, "b": 7.566, "c": 7.569, "alpha": 110.16, "beta": 109.95, "gamma": 108.18}, "sites": [["Ba", "1a", 0, 0, 0], ["Ba", "1e", 0.5, 0.5, 0], ["Ba", "1f", 0.5, 0, 0.5], ["Ba", "1g", 0, 0.5, 0.5], ["Y", "1b", 0, 0, 0.5], ["Pu", "1c", 0, 0.5, 0], ["Pu", "1d", 0.5, 0, 0], ["Pu", "1h", 0.5, 0.5, 0.5], ["O", "2i", 0.0436, 0.2564, 0.8067], ["O", "2i", 0.241, 0.5473, 0.2914], ["O", "2i", 0.2458, 0.7391, 0.9982], ["O", "2i", 0.2513, 0.9465, 0.7042], ["O", "2i", 0.2579, 0.2548, 0.5049], ["O", "2i", 0.4473, 0.2515, 0.1973]], "relaxed_in": "r²SCAN+U (U = 1 eV on Pu)", "starting_structure": "a calculated one from the Alexandria database"}, "values": {"sites": {"Ba1": {"Vzz_1e21_V_per_m2": 14.0, "asymmetry": 0.47, "isotope": "137Ba", "quadrupole_coupling_size_MHz": 80.0, "highest_NQR_line_MHz": 41.4}, "Ba2": {"Vzz_1e21_V_per_m2": 12.2, "asymmetry": 0.44, "isotope": "137Ba", "quadrupole_coupling_size_MHz": 69.4, "highest_NQR_line_MHz": 35.8}, "Ba3": {"Vzz_1e21_V_per_m2": 12.9, "asymmetry": 0.34, "isotope": "137Ba", "quadrupole_coupling_size_MHz": 73.4, "highest_NQR_line_MHz": 37.4}, "Ba4": {"Vzz_1e21_V_per_m2": 13.6, "asymmetry": 0.42, "isotope": "137Ba", "quadrupole_coupling_size_MHz": 77.8, "highest_NQR_line_MHz": 40.0}, "Y": {"Vzz_1e21_V_per_m2": 4.44, "asymmetry": 0.1}, "Pu1": {"Vzz_1e21_V_per_m2": null}, "Pu2": {"Vzz_1e21_V_per_m2": null}, "Pu3": {"Vzz_1e21_V_per_m2": null}, "O1": {"Vzz_1e21_V_per_m2": 1.94, "asymmetry": 0.34, "Vzz_axis": "towards a neighbouring Pu", "isotope": "17O", "quadrupole_coupling_size_MHz": 1.2, "highest_NQR_line_MHz": 0.353}, "O2": {"Vzz_1e21_V_per_m2": 2.0, "asymmetry": 0.15, "Vzz_axis": "towards a neighbouring Pu", "isotope": "17O", "quadrupole_coupling_size_MHz": 1.24, "highest_NQR_line_MHz": 0.369}, "O3": {"Vzz_1e21_V_per_m2": 1.42, "asymmetry": 0.09, "Vzz_axis": "towards a neighbouring Pu", "isotope": "17O", "quadrupole_coupling_size_MHz": 0.879, "highest_NQR_line_MHz": 0.263}, "O4": {"Vzz_1e21_V_per_m2": 0.97, "asymmetry": 1.0, "isotope": "17O", "quadrupole_coupling_size_MHz": 0.601, "highest_NQR_line_MHz": 0.159}, "O5": {"Vzz_1e21_V_per_m2": -1.75, "asymmetry": 0.64, "Vzz_axis": "along its bonds to Pu and Y", "isotope": "17O", "quadrupole_coupling_size_MHz": 1.08, "highest_NQR_line_MHz": 0.304}, "O6": {"Vzz_1e21_V_per_m2": 0.73, "asymmetry": 0.78, "Vzz_axis": "at 42° to its shortest bond (to Pu)", "isotope": "17O", "quadrupole_coupling_size_MHz": 0.454, "highest_NQR_line_MHz": 0.125}}}, "ground_state": {"method": "r²SCAN+U", "program": "dft", "energy_above_hull_meV_per_atom": 20, "magnetic_order": "ferrimagnetic"}, "notes_on_the_results": {"notes": ["In 10²¹ V/m², Vzz comes out as −2.06 (asymmetry 0.96) at Pu1, +22.3 (asymmetry 0.45) at Pu2 and +21.3 (asymmetry 0.89) at Pu3. That isn't given as a value, since the f shell may be partly filled, and this calculation can't be relied on for which of its orbitals are filled.", "By Löwdin's projections, O1's p orbital along the axis of Vzz holds 1.56 electrons, and the two across it 1.66 each on average; O2's p orbital along the axis of Vzz holds 1.55 electrons, and the two across it 1.65 each on average; O5's p orbital along the axis of Vzz holds 1.64 electrons, and the two across it 1.64 each on average. These counts move charge from anions to cations, so they compare only between sites with like neighbours, and to about 0.03 electron. In our tests an imbalance of under 0.2 electron followed the gradient poorly.", "Where the asymmetry is near 1, Vzz's sign and axis say little.", "The remaining notes are on the crystal's structure and ground state.", "The crystal's relaxation began in space group Im-3m with 20 atoms in the primitive cell, and didn't keep that symmetry.", "The ground state's moments on plutonium are the spins alone, without the orbital moments that spin–orbit coupling brings. The real moments on plutonium, and their order, may be quite different, or they may vanish.", "The electrons with a U may settle in several states, and this is the lowest that a search found in this cell."]}, "run_times": {"this_property": ["r²SCAN+U single point with electric field gradients (40 atoms, 54 k-points, spin-polarised): 5.2 min on 16 vCPUs (Intel Xeon).", "r²SCAN+U single point (40 atoms, 54 k-points, spin-polarised): 4.3 min on 16 vCPUs (Intel Xeon).", "Together these used 2.6 vCPU-hours."]}}